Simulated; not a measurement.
{"formula": "HgZnS2", "space_group": "Pmn2_1", "property": "relaxed structure and formation energy", "method": {"name": "r²SCAN", "program": "dft", "known_error": "On compounds other than oxides and halides in our tests, it missed measured formation enthalpies by 0.06 eV per atom and volumes by 1.6% on average. Its competing phases and elements may have used any of our builds. Put on one zero, their energies agreed within 0.13 meV per atom in nine of ten, but about one magnetic run in fifty ended in another state."}, "notes": ["A learned potential took the relaxation's first steps, and DFT finished it. No distortion of lower symmetry was looked for, except any that an order of spins or orbitals brings, so the crystal may be unstable against one.", "The values with spin–orbit coupling rest on a further run, with no atom moved. All the others leave it out.", "The hull is built from a list of measured and predicted phases of these elements, in the same method. Most of those were relaxed by a learned potential and then loosely by DFT, which in a few left the potential's cell as it was.", "A label such as S1 counts that element's sites, in the structure's order.", "The formation energy is relative to solid Hg, hcp Zn and orthorhombic S₈."], "caution": "Some of these results are doubtful; see the notes after them.", "structure": {"cell": {"a": 3.959, "b": 8.032, "c": 5.66}, "sites": [["Hg", "2a", 0, 0.1402, 0], ["Zn", "2a", 0, 0.6165, 0.0062], ["S", "2a", 0, 0.3956, 0.7342], ["S", "2a", 0, 0.8606, 0.7869]], "relaxed_in": "r²SCAN", "before_relaxation": {"source": "a calculated one from the Alexandria database", "space_group": "Pmn2_1", "cell": {"a": 4.009, "b": 8.107, "c": 5.724}, "sites": [["Hg", "2a", 0, 0.1395, 0], ["Zn", "2a", 0, 0.616, 0.0038], ["S", "2a", 0, 0.3948, 0.7318], ["S", "2a", 0, 0.8603, 0.7839]]}}, "values": {"formation_energy_eV_per_atom": -0.58, "energy_above_hull_meV_per_atom": 31, "cohesive_energy_eV_per_atom": 2.54, "band_gap_eV": 0.87, "gap_is_direct": true, "least_direct_gap_eV": 0.87, "density_g_per_cm3": 6.09, "volume_Å3_per_atom": 22.49, "magnetic_order": "none", "formation_energy_with_spin_orbit_eV_per_atom": -0.588, "band_gap_with_spin_orbit_eV": 0.86, "least_direct_gap_with_spin_orbit_eV": 0.86, "dimensions_of_bonding": 3, "is_polar": true, "nearest_neighbours_Å": {"Zn–S": 2.32, "Hg–S": 2.54}, "neighbours": {"Hg": "4 S (1 at 2.54, 1 at 2.55 and 2 at 2.56 Å) [HgS₄ tetrahedron, angles 101 to 115°]", "Zn": "4 S (1 at 2.32, 1 at 2.35 and 2 at 2.36 Å) [ZnS₄ tetrahedron, angles 107 to 114°]", "S1": "3 Zn (1 at 2.35 and 2 at 2.36 Å) and 1 Hg at 2.54 Å", "S2": "1 Zn at 2.32 Å and 3 Hg (1 at 2.55 and 2 at 2.56 Å)"}, "shortest_distances_of_other_pairs_Å": {"Hg–Zn": 3.83, "Zn–Zn": 3.93, "Hg–Hg": 3.96}, "lowest_mixture_of_other_formulas": [{"formula": "HgS", "space_group": "P3_221", "share_of_atoms": 0.5, "formation_energy_eV_per_atom": -0.24, "structure_is_from": "the Materials Project"}, {"formula": "ZnS", "space_group": "F-43m", "share_of_atoms": 0.5, "formation_energy_eV_per_atom": -0.982, "structure_is_from": "the Materials Project"}], "energy_above_that_mixture_meV_per_atom": 31}, "notes_on_the_results": {"notes": ["Through its 4 S, Hg shares corners with 6 Hg (Hg–S–Hg 101 to 108°) and 6 Zn. Through its 4 S, Zn shares corners with 6 Hg and 6 Zn (Zn–S–Zn 113 to 114°).", "Another structure of this formula, one built by analogy in space group P-4m2, lies 3 meV per atom above the crystal, which counts as a tie, and has nearly the same volume.", "No moments survive from a start with parallel spins.", "The band gap is direct, at Γ.", "Without spin–orbit coupling, a narrow gap in r²SCAN of a compound of Sb, Te, Hg or Tl can be too wide as well as too narrow."]}, "run_times": {"relaxation_and_ground_state": ["The learned potential PET-MAD, first guess at the structure, which DFT may not use (8 atoms): 9 s on 4 vCPUs (Intel Xeon).", "r²SCAN single point, 4 runs (8 atoms): from 9 s (105 k-points) to 22 s (256 k-points) on 4 vCPUs (AMD EPYC), summing to 64 s.", "r²SCAN relaxation (8 atoms, 108 k-points, 4 steps): 14 s on 4 vCPUs (AMD EPYC).", "r²SCAN single point with band energies, 2 runs (8 atoms, 120 k-points): 14 s (bands at 4 k-points) and 28 s (bands at 137 k-points) on 4 vCPUs (AMD EPYC).", "r²SCAN+SOC single point with band energies (8 atoms, 105 k-points, bands at 13 k-points): 13 s on 16 vCPUs (AMD EPYC).", "Together these used 12 vCPU-minutes."]}}